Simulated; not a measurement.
{"formula": "CuAuSe4", "space_group": "P2_1/m", "property": "point defect", "of": {"defect": "Br on Se's site", "site": ["Se", "2e", 0.6541, 0.25, 0.0675]}, "method": {"name": "DD-RSH-CAM supercell at one k-point, with the atoms held where r²SCAN left them after a search in PBEsol, and corrected for its size", "program": "VASP 6.6.1, with our DFT code for the band gap and the permittivities, and pydefect 0.10.1 for the correction", "known_error": "Seventeen donors' levels were 0.19 eV from measured ones on average, but the six deeper than 0.1 eV were 0.4 off and the worst 1.7."}, "notes": ["Only the nearest neighbours are listed, so longer bonds may be left out.", "A shallow level's depth isn't the hybrid's own, since the model takes its mass and permittivity from the study in r²SCAN.", "The remaining notes are on the crystal's structure and ground state.", "r²SCAN puts Cu's and Ag's filled d levels too high, so such a compound's gap is typically 0.6 to 1.1 eV too narrow, and can close."], "caution": "Some of these results are doubtful; see the notes after them.", "structure": {"cell": {"a": 4.488, "b": 7.453, "c": 8.124, "beta": 93.62}, "sites": [["Cu", "2e", 0.4605, 0.25, 0.3385], ["Au", "2a", 0, 0, 0], ["Se", "2e", 0.5676, 0.25, 0.632], ["Se", "2e", 0.6541, 0.25, 0.0675], ["Se", "4f", 0.1038, 0.4995, 0.3054]], "relaxed_in": "r²SCAN", "starting_structure": "a measured one from the Crystallography Open Database"}, "values": {"host_band_gap_eV": 0.4, "stable_charges": [1, 0], "further_charges_may_be_stable": true, "transition_levels": [{"charges": "+1/0", "above_valence_band_eV": 0.38, "below_conduction_band_eV": 0.02, "kind": "shallow donor"}]}, "ground_state": {"method": "r²SCAN", "program": "our DFT code", "energy_above_hull_meV_per_atom": 0, "magnetic_order": "none"}, "notes_on_the_results": {"notes": ["Charges from +1 to −3 were calculated, in a supercell of 48 atoms whose images lie 11.0 Å apart. There, at one mean-value k-point, away from Γ, VASP relaxed 23 defect structures with PBEsol, and then, with r²SCAN, the best at each charge that the defect held. A relaxation stops, often at its first step in the second functional, once it is predicted to gain under 4 meV more in the first or 8 meV in the second, and that gain is counted. One that runs out of steps may have up to 50 meV left. The size correction (after Kumagai and Oba) uses a static permittivity of 12 to 22 by axis. Of three sites it is on the one that is lowest at a charge of +1, by 0.14 and 0.15 eV in PBEsol. Its other charges were started only there, and on another site its levels may differ.", "VASP then ran DD-RSH-CAM on two of the defect's structures and on the perfect cell, with the atoms held. Those are the states that were stable in r²SCAN or might become so, and the hybrid hasn't tested any other charge. The valence-band top is the perfect cell's highest level, moved by r²SCAN's step from its k-point to the true top, and the gap of 0.4 eV is DD-RSH-CAM's by our DFT code. These values leave out spin–orbit coupling, which widens the ground state's gap by 0.02 eV. DD-RSH-CAM's share of exact exchange falls from 100% at short range to 6% at long range, which is the inverse of the crystal's electronic permittivity, and is half way between at 0.4 Å. Where a band edge is made of d levels whose shell isn't full, DD-RSH-CAM's gap can be far too wide: by 1 to 3 eV in the monoxides from MnO to NiO (Liu et al., 2020, J. Phys.: Condens. Matter 32, 015502). In our tests it is 0.7 eV too wide in TiO₂, whose shell is empty, and in LiCoO₂, whose cobalt has no moment, it is 6.5 eV where HSE06 gives 4.2. In our tests DD-RSH-CAM gives Cu₂O its measured gap, but makes those of CuCl, CuBr and CuI 0.5 to 0.8 eV too wide.", "As the Fermi level rises through the gap, the defect's charge goes from +1 to 0. (+1/0) is shallow: no deeper state of its electron was found, and a hydrogen-like model with a calculated band mass of 0.36 free-electron masses binds it by roughly 0.017 eV. No negative state was found to be stable in the gap.", "Counting from the valence-band top, the study from r²SCAN's energies, in HSE06's gap of 0.5 eV, has (+1/0) shallow, about 0.017 eV from the conduction-band bottom by a hydrogen-like model.", "At a charge of +1, it has 2 Au at 2.59 Å and 1 Cu at 2.69 Å, where Se had 1 Cu at 2.42 Å and 2 Au at 2.51 Å.", "At a charge of −1 the extra electrons spread widely from each of the search's usual starting structures that settled in PBEsol, whose conduction band lies too low. So four distorted starting structures were relaxed again at a k-point where that band lies 0.17 eV higher. None gave a settled structure with those electrons localised in the gap. A DX centre isn't ruled out."]}, "run_times": {"this_property": ["Our DFT code, r²SCAN DFPT permittivity and Born charges with their ground state (12 atoms, 160 k-points, further k-points of its own for the field's response): 3.2 min on 16 vCPUs (AMD EPYC).", "Our DFT code, RPA@r²SCAN dielectric matrix at one q-point with its ground state (12 atoms, 2 k-points, 1,131 empty bands, 150 eV screening cutoff): 54 s on 16 vCPUs (Intel Xeon).", "Our DFT code, DD-RSH-CAM single point, 2 runs (12 atoms, 54 k-points): 2.1 to 3.3 min each on 16 vCPUs (Intel Xeon).", "Our DFT code, DD-RSH-CAM's screened stand-in single point with band energies (12 atoms, 54 k-points, bands at 8 k-points): 7.2 min on 16 vCPUs (Intel Xeon).", "Our DFT code, r²SCAN single point (12 atoms, 45 k-points): 13 s on 4 vCPUs (Intel Xeon).", "Our DFT code, HSE06 single point with band energies (12 atoms, 54 k-points, bands at 8 k-points): 5.4 min on 16 vCPUs (Intel Xeon).", "Our DFT code, HSE06 single point (12 atoms, 54 k-points): 2.1 min on 16 vCPUs (Intel Xeon).", "Our DFT code, r²SCAN single point with band energies (12 atoms, 72 k-points, bands at 4 k-points): 19 s on 4 vCPUs (Intel Xeon).", "Our DFT code, r²SCAN DFPT Γ-point phonons, permittivity and Born charges with their ground state (12 atoms, 160 k-points, further k-points of its own for the field's response): 6.1 min on 16 vCPUs (AMD EPYC).", "pydefect, finite-size charge corrections, 25 runs: 2 to 4 s each on 4 vCPUs, summing to 69 s.", "Its runs, timed or not, include those on the perfect crystal, and the semilocal search for the defect's structures."]}}